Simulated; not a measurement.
{"formula": "Fe2N", "space_group": "P-31m", "property": "dilute substitutional solute", "of": {"solute": "Cu"}, "method": {"name": "r²SCAN supercell, relaxed in a fixed cell and corrected for its strain", "program": "dft", "known_error": "In pure non-magnetic metals, plain r²SCAN missed 22 measured heats of solution by 0.13 eV on average and up to 0.5, 32 changes of volume by 0.6 Å³ and up to 3.8, with transition metals' the worst, and 18 bindings with a vacancy by 0.07 eV and up to 0.2, and all three heats at saturation were 0.3 to 0.7 eV too high; no compound was checked; no magnet was checked in this functional."}, "notes": ["One atom of Cu took the place of one of Fe or N in a ferrimagnetic supercell of 72 atoms that repeats every 9.5 Å, and the atoms were relaxed in the fixed cell. Each of four unlike sites was calculated.", "An element's sites are numbered in the order in which the structure lists them.", "The remaining notes are on the crystal's structure and ground state.", "r²SCAN can give a metal moments that are too large, or that the real one lacks, and can choose the wrong order."], "caution": "The crystal's structure or ground state is in some doubt; see the notes after the results.", "values": {"replaces": "Fe", "heat_of_solution_from_its_element_eV": 0.68, "chemical_potential_of_the_replaced_atom_for_that_heat_from_its_element_eV": -0.04, "heat_of_solution_at_saturation_eV": 0.68, "change_of_volume_Å3_per_solute_atom": 2.7}, "structure": {"cell": {"a": 4.902, "c": 4.362}, "sites": [["Fe", "6k", 0.3426, 0, 0.2384], ["N", "1a", 0, 0, 0], ["N", "2d", "1/3", "2/3", 0.5]], "relaxed_in": "r²SCAN", "starting_structure": "a calculated one from the Materials Project"}, "ground_state": {"method": "r²SCAN", "program": "dft", "energy_above_hull_meV_per_atom": 108, "magnetic_order": "ferrimagnetic", "kind_of_order_is_decided_in_this_method": false}, "notes_on_the_results": {"notes": ["Its heat of solution on Fe is 0.68 eV, counted from fcc Cu (space group Fm-3m). By these energies the host lies above a mixture of other phases, and so can't grow in equilibrium. The conditions that those would set stand in for its growth, with a chemical potential, counted from the element at 0 K, of −0.04 eV for Fe. Those conditions are richer in its gas than 1 bar at 1000 K, so that limit isn't kept here. The heat would be 0.73 eV on Fe, 2.57 eV on N1 and 2.62 eV on N2. None of the compounds of Cu that were calculated would form first in that growth, so the heat at saturation is the same. The higher the heat at saturation, the less dissolves. The host lies 108 meV per atom above its competing phases of other formulas, and is taken as level with them for the chemical potentials, which is a convention: setting them by the host and some of those phases could move a heat by many times that much.", "With the Cu on Fe, relaxing moves the nearest atoms: 3 N by 0.10 Å outwards on average. The Cu ends 0.06 Å off the site, and as nearest neighbours has 3 N at 2.02 to 2.07 Å. By the cell's stress and the host's bulk modulus, each atom of Cu would swell the crystal by 2.7 Å³, or 27% of a mean atom's volume. The Cu has next to no moment. It changes the crystal's net moment by +3.74 μB.", "On Fe the Cu would change the volume by +1.0 Å³, and has 3 N at 2.04 to 2.09 Å. On N1 it would change the volume by +11.3 Å³, ends 0.72 Å off the site, and has 6 Fe at 2.19 to 2.46 Å. On N2 it would change the volume by +12.8 Å³, and has 6 Fe at 2.28 Å.", "No site between the atoms was calculated. Each cell was relaxed again after the Cu had been pushed 0.3 Å off its place, so that no symmetry could hold it. That lowered the cell's energy by 0.17 eV for the lone Cu on N1, and the results above are for that form. A lower form may still have been missed. Zero-point motion and the entropy of vibrations are left out.", "The remaining notes are on the crystal's structure and ground state.", "The magnetic order is undecided, since the lowest states are too close to rank with confidence.", "In its magnetic order, a distortion strains the crystal by up to 2.9% and shifts atoms by up to 0.07 Å, which is averaged out in the structure that is given."]}, "run_times": {"this_property": ["Choice of a supercell: 3 s on 16 vCPUs (AMD EPYC).", "r²SCAN single point, 18 runs (spin-polarised): from 16 s (9 atoms, 1,536 k-points) to 31 min (72 atoms, 192 k-points) on 16 vCPUs, summing to 88 min.", "r²SCAN relaxation in a fixed cell, 13 runs (72 atoms, 3×3×3 k-mesh, spin-polarised): from 86 s to 7.1 min (both of those: 8 steps) on 16 vCPUs, summing to 49 min.", "Together these used 36 vCPU-hours.", "Its runs, timed or not, include those on the perfect crystal, but not any shared ones behind its elements' energies and its competing phases."]}}